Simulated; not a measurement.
{"formula": "CaLa2Mn3O9", "space_group": "P-3c1", "property": "relaxed structure and formation energy", "method": {"name": "r²SCAN+U (U = 1.7 eV on Mn)", "program": "dft", "known_error": "On oxides and halides with a U in our tests, it missed measured formation enthalpies by 0.03 eV per atom and volumes by 1% on average. Its competing phases and elements may have used any of our builds. Put on one zero, their energies agreed within 0.13 meV per atom in nine of ten, but about one magnetic run in fifty ended in another state."}, "notes": ["A learned potential took the relaxation's first steps, and DFT finished it. No distortion of lower symmetry was looked for, except any that an order of spins or orbitals brings, so the crystal may be unstable against one.", "The hull is built from a list of measured and predicted phases of these elements, in the same method. Most of those were relaxed by a learned potential and then loosely by DFT, which in a few left the potential's cell as it was.", "The energies of the metals with a U, and of O₂, F₂ and Cl₂, each have a shift that is fitted to measured formation enthalpies.", "The states at the Fermi level are averaged over about 0.1 eV.", "A label such as Mn1 counts that element's sites, in the structure's order.", "The formation energy is relative to fcc Ca, double hcp La, Mn's fitted energy and O₂'s fitted energy.", "r²SCAN+U can choose the wrong magnetic order, or give one to a crystal that really has none."], "caution": "Some of these results are doubtful; see the notes after them.", "structure": {"cell": {"a": 5.487, "c": 13.246}, "sites": [["Ca", "2a", 0, 0, 0.25], ["La", "4d", "1/3", "2/3", 0.0863], ["Mn", "2b", 0, 0, 0], ["Mn", "4d", "1/3", "2/3", 0.3322], ["O", "6f", 0.4343, 0, 0.25], ["O", "12g", 0.1143, 0.3377, 0.9177]], "relaxed_in": "r²SCAN+U (U = 1.7 eV on Mn)", "before_relaxation": {"source": "a calculated one from the Alexandria database", "space_group": "P-3c1", "cell": {"a": 5.56, "c": 13.369}, "sites": [["Ca", "2a", 0, 0, 0.25], ["La", "4d", "1/3", "2/3", 0.0859], ["Mn", "2b", 0, 0, 0], ["Mn", "4d", "1/3", "2/3", 0.3322], ["O", "6f", 0.4277, 0, 0.25], ["O", "12g", 0.1055, 0.3381, 0.9184]]}}, "values": {"formation_energy_eV_per_atom": -2.876, "energy_above_hull_meV_per_atom": 0, "band_gap_eV": 0.0, "states_at_fermi_level_per_eV_per_atom": 0.09, "unenhanced_sommerfeld_coefficient_mJ_per_K2_per_mol_of_atoms": 0.21, "density_g_per_cm3": 6.03, "volume_Å3_per_atom": 11.51, "magnetic_order": "ferromagnetic", "kind_of_order_is_decided_in_this_method": false, "net_moment_μB_per_formula_unit": 11.0, "dimensions_of_bonding": 3, "is_polar": false, "nearest_neighbours_Å": {"Mn–O": 1.95, "Ca–O": 2.38, "La–O": 2.44}, "neighbours": {"Ca": "9 O (3 at 2.38 and 6 at 2.76 Å) [3 more O at 3.10 Å]", "La": "12 O at 2.44 to 3.04 Å [distorted LaO₁₂ cuboctahedron]", "Mn1": "6 O at 1.96 Å [MnO₆ octahedron]", "Mn2": "6 O (3 at 1.95 and 3 at 1.96 Å) [MnO₆ octahedron]", "O1": "2 Mn at 1.96 Å (159° apart), 1 Ca at 2.38 Å and 2 La at 2.71 Å", "O2": "2 Mn at 1.95 and 1.96 Å (162° apart), 3 La (1 at 2.44, 1 at 2.74 and 1 at 3.04 Å) and 1 Ca at 2.76 Å"}, "shortest_distances_of_other_pairs_Å": {"La–Mn": 3.26, "Ca–Mn": 3.31, "Ca–La": 3.84, "Mn–Mn": 3.84, "La–La": 3.91}, "lowest_mixture_of_other_formulas": [{"formula": "CaLa3Mn4O12", "space_group": "Pm", "share_of_atoms": 0.667, "formation_energy_eV_per_atom": -2.913, "structure_is_from": "the Materials Project"}, {"formula": "CaLaMn2O6", "space_group": "Pmn2_1", "share_of_atoms": 0.333, "formation_energy_eV_per_atom": -2.8, "structure_is_from": "the Materials Project"}], "energy_above_that_mixture_meV_per_atom": -1}, "notes_on_the_results": {"notes": ["Through its 9 O, Ca shares faces with 6 La and 2 Mn, edges with 6 Mn, and corners with 6 La. Through its 12 O, La shares faces with 3 Ca, 3 La and 8 Mn, and corners with 3 Ca and 9 La. Through its 6 O, Mn1 shares faces with 2 Ca and 6 La, and corners with 6 Mn (Mn–O–Mn 162°). Through its 6 O, Mn2 shares faces with 5 La, edges with 3 Ca, and corners with 6 Mn (Mn–O–Mn 159 to 162°).", "Another structure of this formula, one built by analogy with a form of CaLa₂Fe₃O₉, in space group Pnma, lies 2 meV per atom below the crystal, which counts as a tie, and has nearly the same volume.", "The Mn ions lie on a symmetry axis and, by a rough count from the net moment, may have their d level partly filled, and no run started from a Jahn–Teller distortion that alternates from ion to ion. So r²SCAN+U could have missed a gap that needs such a distortion, or an order of the orbitals or charges.", "Occupations of the d shells' natural orbitals, out of 1 for each spin, with U = 1.7 eV on Mn: Mn1, majority 1.00, 0.99 × 2, 0.69 × 2 and minority 0.21 × 2, 0.09 × 3; Mn2, majority 0.99 × 3, 0.67 × 2 and minority 0.22 × 2, 0.09 × 3.", "The electrons with a U may settle in several states, and this is the lowest that a search found in this cell.", "Its Fermi level lies about 1.3 eV above a gap of about 0.3 eV, with 4 electrons between them for every 30 atoms.", "The crystal comes out as a metal with its U, which suits insulators: a U favours moments, and an order of charges or orbitals that would open a gap can be missed."]}, "run_times": {"relaxation_and_ground_state": ["The learned potential PET-OMat, first guess at the structure, which DFT may not use (30 atoms): 13 s on 4 vCPUs (AMD EPYC).", "r²SCAN+U single point, 12 runs (30 atoms, 36 k-points, spin-polarised): from 17 s to 48 s (both of those: light settings) on 4 vCPUs (AMD EPYC), summing to 6.8 min.", "r²SCAN+U single point, 15 runs (spin-polarised): from 12 s (30 atoms, 72 k-points, light settings) to 2.7 min (120 atoms, 48 k-points, light settings) on 16 vCPUs (AMD EPYC), summing to 8.2 min.", "r²SCAN+U search for the lowest filling of the orbitals, 2 runs (30 atoms, 9 k-points, spin-polarised, light settings): 15 s to 3.3 min each on 4 vCPUs (AMD EPYC).", "r²SCAN+U relaxation, 4 runs (30 atoms, 144 k-points, spin-polarised): from 35 s (8 steps) to 65 s (9 steps) on 16 vCPUs (AMD EPYC), summing to 3.2 min.", "r²SCAN+U single point with band energies, 2 runs (30 atoms, 243 k-points, spin-polarised): 26 s (bands at 19 k-points) and 44 s (bands at 69 k-points) on 16 vCPUs (AMD EPYC).", "Together these used 4.1 vCPU-hours."]}}